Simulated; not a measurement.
{"formula": "KAg2MnCl6", "space_group": "P1", "property": "band gap", "method": {"name": "HSE06, without phonons or spin–orbit coupling", "program": "dft", "known_error": "In our tests HSE06 and r²SCAN disagreed on which magnets are half-metals, as on Co₂MnSi and Co₂FeSi, and we have no test of one spin's gap against measurement."}, "notes": ["HSE06 exaggerates a metal's splitting of the spins, and can make a half-metal of one that really has no such gap, or no moments.", "The calculation keeps the crystal's symmetry, so it could miss a gap that needs orbitals or charges to order, or atoms to pair.", "The remaining notes are on the crystal's structure and ground state.", "r²SCAN+U+rVV10 can choose the wrong magnetic order, or give one to a crystal that really has none."], "caution": "The crystal's structure or ground state is in some doubt; see the notes after the results.", "values": {"band_gap_eV": 0.0, "gap_of_one_spin_eV": 4.28, "sizes_of_the_largest_moments_within_atomic_spheres_μB": {"Mn": 4.48, "Ag": 0.3, "Cl": 0.14}}, "structure": {"cell": {"a": 6.709, "b": 7.298, "c": 6.657, "alpha": 90.21, "beta": 118.21, "gamma": 117.71}, "sites": [["K", "1a", 0, 0, 0], ["Ag", "1a", 0.3959, 0.5905, 0.1948], ["Ag", "1a", 0.4242, 0.1383, 0.7014], ["Mn", "1a", 0.0374, 0.5678, 0.5155], ["Cl", "1a", 0.2281, 0.3648, 0.4376], ["Cl", "1a", 0.3062, 0.8373, 0.3587], ["Cl", "1a", 0.4607, 0.8203, 0.9214], ["Cl", "1a", 0.5815, 0.3685, 0.1224], ["Cl", "1a", 0.9272, 0.8533, 0.5395], ["Cl", "1a", 0.8872, 0.3533, 0.7623]], "relaxed_in": "r²SCAN+U+rVV10 (U = 1.7 eV on Mn)", "starting_structure": "a calculated one from the Alexandria database"}, "ground_state": {"method": "r²SCAN+U+rVV10", "program": "dft", "energy_above_hull_meV_per_atom": 45, "band_gap_eV": 0.0, "magnetic_order": "ferrimagnetic"}, "notes_on_the_results": {"notes": ["The bands touch, cross or nearly do, so any gap is under 0.05 eV.", "The band edges aren't followed once the gap has closed, so how far the bands overlap or have crossed is unknown.", "It is a half-metal in HSE06: the minority spin has a gap of 4.28 eV, with the Fermi level about 0.4 eV above the gap's lower edge.", "In r²SCAN+U+rVV10 it is a half-metal too.", "The remaining notes are on the crystal's structure and ground state.", "The crystal's relaxation moved far from the starting structure.", "The crystal comes out as a metal with its U, which suits insulators: a U favours moments, and an order of charges or orbitals that would open a gap can be missed."]}, "run_times": {"this_property": ["HSE06 single point with band energies, 2 runs (10 atoms, 4×4×4 k-mesh, bands at 4 k-points, spin-polarised): 52 to 70 s each on 16 vCPUs (AMD EPYC).", "PBEsol+U single point, 2 runs (10 atoms, 12 k-points, spin-polarised): 7 to 12 s each on 4 vCPUs.", "PBEsol+U search for the lowest filling of the orbitals (10 atoms, 12 k-points, spin-polarised, light settings): 7 s on 4 vCPUs (AMD EPYC).", "Together these used 34 vCPU-minutes."]}}